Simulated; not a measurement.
{"formula": "Li2ZrCl6", "space_group": "P-31c", "property": "spin–orbit splittings at the band edges", "method": {"name": "r²SCAN with spin–orbit coupling", "program": "dft", "known_error": "In our tests on 11 semiconductors with no atom heavier than tellurium, r²SCAN's split-off energies were typically 5% under the measured ones (in Carrier and Wei, arXiv:cond-mat/0403409), while its gaps are usually too narrow, and its spin splittings have had only one test against measurement (Sakano et al., arXiv:1205.3005)."}, "notes": ["The bands, and so the gap, were made self-consistent with spin–orbit coupling, with no atom moved.", "The crystal has an inversion, which with time reversal keeps every level twofold, so no band's spins are split.", "The remaining notes are on the crystal's structure and ground state.", "The gap of a halide in r²SCAN+rVV10 is typically 25 to 35% too narrow, by our tests."], "caution": "Some of these results are doubtful; see the notes after them.", "values": {"r²SCAN_gap_without_the_coupling_eV": 3.95, "r²SCAN_gap_with_the_coupling_eV": 3.93, "valence_top_at": "Γ", "conduction_bottom_at": "M", "valence_spin_splitting_meV": 0, "valence_spin_splitting_coefficient_α_eV_Å": 0, "conduction_spin_splitting_meV": 0, "conduction_spin_splitting_coefficient_α_eV_Å": 0}, "structure": {"cell": {"a": 6.308, "c": 11.664}, "sites": [["Li", "2a", 0, 0, 0.25], ["Li", "2c", "1/3", "2/3", 0.25], ["Zr", "2d", "2/3", "1/3", 0.25], ["Cl", "12i", 0.0094, 0.3423, 0.6304]], "relaxed_in": "r²SCAN+rVV10", "starting_structure": "a guess, made by putting other elements into another crystal's structure, and relaxing or resizing it with learned potentials"}, "ground_state": {"method": "r²SCAN+rVV10", "program": "dft", "energy_above_hull_meV_per_atom": 0, "magnetic_order": "none"}, "notes_on_the_results": {"notes": ["Without the coupling, the valence edge at Γ has three levels within 189 meV. With it, the second pair of levels there lies 159 meV lower than the first, and the third 252 meV lower. The closest fit to one threefold level has a split-off energy of 119 meV. That doesn't count as a value, since without the coupling another level lies only 93 meV beyond them, and may be among those pairs.", "Without the coupling, the conduction edge isn't a threefold level that lies clear of the other bands, so it gets no split-off energy.", "The remaining notes are on the crystal's structure and ground state.", "An estimate puts this formula's other structure higher. It rests on a stored DFT result in the DFT code's r²SCAN, shifted by a fit to the scale of the DFT code's r²SCAN+rVV10. Only the shift depends on a structure that a learned potential relaxed."]}, "run_times": {"this_property": ["r²SCAN single point, 2 runs (18 atoms): 13 s (32 k-points) and 27 s (144 k-points) on 4 vCPUs (Intel Xeon).", "r²SCAN single point with band energies (18 atoms, 32 k-points, bands at 38 k-points): 8 s on 16 vCPUs (Intel Xeon).", "r²SCAN single point with band energies (18 atoms, 32 k-points, bands at 22 k-points): 23 s on 4 vCPUs (Intel Xeon).", "r²SCAN+SOC single point with band energies (18 atoms, 32 k-points, with a search for the band edges over many further k-points): 14 s on 16 vCPUs (Intel Xeon).", "Together these used 10 vCPU-minutes."]}}